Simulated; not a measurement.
{"formula": "CrSnRuO6", "space_group": "P4_2nm", "property": "magnetic ordering temperature, exchange couplings and magnons", "method": {"name": "r²SCAN linear response, with a classical Monte Carlo", "program": "The DFT code and UppASD 6.0.2", "known_error": "On insulators it came within a fifth of the measured ordering temperature for 10 of 16 in our first test, but within a quarter for only 3 of 11 in a second, where it gave 0.5 to 5 times the measured one."}, "notes": ["The spins are turned slightly, with all the electrons free to relax, and the energy is mapped on E = −Σ J e·e over pairs of unit vectors, so a positive J favours parallel spins.", "The response is on a k-mesh of 486 points, with 192 empty bands and a smearing of 0.1 eV.", "The response leaves out the U with which the crystal was relaxed.", "The Curie–Weiss temperature is much rougher than an ordering temperature, and can have the wrong sign where couplings compete.", "An element's sites are numbered as they come in the structure.", "The values leave out spin–orbit coupling.", "The remaining notes are on the crystal's structure and ground state.", "The magnetic orders were compared without spin–orbit coupling, which is strong on Ru, and can change which is lowest.", "r²SCAN+U can choose the wrong magnetic order, or give one to a crystal that really has none."], "caution": "The crystal's structure or ground state is in some doubt; see the notes after the results.", "structure": {"cell": {"a": 4.614, "c": 9.216}, "sites": [["Cr", "2a", 0, 0, 0], ["Sn", "2a", 0, 0, 0.3306], ["Ru", "2a", 0, 0, 0.6644], ["O", "4c", 0.1857, 0.1857, 0.8306], ["O", "4c", 0.1974, 0.1974, 0.506], ["O", "4c", 0.199, 0.199, 0.1598]], "relaxed_in": "r²SCAN+U (U = 1 eV on Cr)", "starting_structure": "a calculated one from the Alexandria database"}, "values": {"curie_temperature_K": null}, "ground_state": {"method": "r²SCAN+U", "program": "dft", "energy_above_hull_meV_per_atom": 39, "magnetic_order": "ferrimagnetic"}, "notes_on_the_results": {"notes": ["Since this calculation closes the gap, none of the figures below is given as a value.", "In this calculation it is a metal, although the ground state has a gap, so what follows are a metal's couplings and may be far from the insulator's. Its spins are Cr 2.61 and Ru 2.61 μB, with what they induce around them. The moments on O1 (0.12 μB) and O2 (0.13 μB) count as induced, and not as spins.", "The chief couplings in meV, each with the first atom's number of such neighbours and how their spins lie: Cr–Ru −15.4 (1 at 3.09 Å, opposed), −22.6 (4 at 3.60 Å, opposed), −2.5 (1 at 6.12 Å, opposed); Ru–Ru −1.6 (4 at 4.61 Å, parallel), +1.3 (4 at 5.65 Å, parallel), 0.0 (4 at 5.65 Å, parallel); Cr–Cr +1.3 (4 at 5.65 Å, parallel), −0.2 (4 at 5.65 Å, parallel).", "All of one atom's couplings add up to: Cr +114, Ru +110 meV. In such a sum each counts as positive where it favours this order. The model fades them out between 7 and 14 Å, and each sum is of the faded ones, though the chief couplings are given whole. In the model, parallel spins lie 111 meV per spin above this order, with the structure held.", "In the model this order is stable against every small turn, so no spiral, canting or other order lies lower.", "In a classical Monte Carlo (UppASD) it orders at 307 K, against 435 K in mean field. The Curie–Weiss temperature is −420 K.", "Magnons, by UppASD's linear spin-wave theory without anisotropy: their band is 90 meV wide, and long waves travel at 28 km/s. The higher magnons would be broadened by the electrons' spin flips.", "The remaining notes are on the crystal's structure and ground state.", "The crystal has moments on Ru, which has no U, and in our tests on such compounds so narrow a gap in r²SCAN+U was typically a seventh of HSE06's."]}, "run_times": {"this_property": ["r²SCAN single point (18 atoms, 64 k-points, spin-polarised, light settings): 25 s on 4 vCPUs (AMD EPYC).", "r²SCAN single point with exchange couplings (18 atoms, 486 k-points, spin-polarised): 26 min on 16 vCPUs (AMD EPYC).", "UppASD, classical Heisenberg Monte Carlo temperature scan with the model's ground state and spin waves (4 spins and 466 couplings per cell, supercells of some thousands of spins): 15 s on 16 vCPUs (Intel Xeon).", "Together these used 7.1 vCPU-hours."]}}